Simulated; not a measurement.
{"what": "Modifying a surface, as before an etch: added HF, on a rearranged form of bare β-Si₃N₄(0001)", "coverage": "1 HF molecule in the cell, which is 0.7 per nm², or 1/3 for each (1×1) cell of the unreconstructed face", "series": "The coverage changes, through 1, 2, 4, 7, 9 and 14 in the cell.", "method": "Plane-wave PAW DFT in our DFT code, with a smooth cutoff centred on 570 eV, a Γ-centred 2×2 mesh, a dipole correction, and Gaussian smearing of 0.02 eV, extrapolated to zero. Slabs and gases were relaxed in r²SCAN+rVV10. RPBE, rev-vdW-DF2 and HSE06 are single points on the r²SCAN+rVV10 structures and lattice, and of those only rev-vdW-DF2 has dispersion. The cell keeps the untreated lattice, so a modified layer can be strained. Energies have no zero-point, thermal or spin–orbit terms, and none is a barrier. Each slab's energy had a search for lower electronic states, spin-polarised ones included (a lighter one in HSE06). Each gas is the lowest of a few shapes, in each functional's own lowest spin, which needn't be the measured ground state.", "starting_surface": "H₁₈N₆₀Si₄₅, over 149.9 Å². The slab was cut from the bulk crystal, with five atomic planes. Its lowest layers are held at the bulk's places, and their cut bonds are capped with H. Its top was annealed with the learned potential PET-MAD-S 1.6, and r²SCAN+rVV10 then chose among several forms. This is the cleaved face, whose threefold Si and twofold N atoms have states in the gap. The crystal's own narrow channels run straight through the slab, to its held back. All that, and any count in its name, describes the surface as it was first made. A further search with nothing added, on learned potentials and then in DFT, found a rearranged form, which is the start here. Its energy against the first, in eV a cell, is -1.51 in r²SCAN+rVV10, -1.93 in RPBE and -1.71 in rev-vdW-DF2. Back bonds broken: 3 Si–N. New ones: 9 Si–N. Pairs of tetrahedra that share an edge, which may be unusually reactive: 9, against 0 at first. Atoms other than H, N, O, S and halogens that lie over 1.2 Å from the first places that they best match: 3 Si (up to 2.2 Å). A real surface needn't have this form.", "search": "Basin hopping with short anneals, on the learned potentials PET-MAD-XS and PET-MAD-S (1.6), which have no spin, tried 4,727 structures, with the added atoms on the surface, in its bonds and beneath it. The lowest from a search that began on the surface as it was first made was a start and a candidate too. The lowest structures with other added elements were also tried here, first on a learned potential. The surface's own atoms could move, but none was added or lost. A structure didn't count if a molecule had come off (but for a hydride that hydrogen bonds hold), if two like added atoms had bonded, if one lay among the held atoms, or if it stood over 6 Å above the starting top. DFT calculated 5 of them and relaxed 2, with PET-MAD-S choosing the optimiser's steps. The lowest in this cell needn't be the real surface's form, nor one that it can reach.", "known_errors": "This surface's values haven't been checked against measurements. On elemental metals, r²SCAN+rVV10 overbound 14 measured adatoms by a mean 12% of their bonds (0.41 eV), and RPBE erred by 5%. Against nine measured enthalpies of reactions among main-group gases, the bare electronic energies were off by a mean 2% (0.16 eV) in r²SCAN+rVV10, 8% in RPBE, 5% in rev-vdW-DF2 and 2% in HSE06. Against four of tungsten's fluorides, which also lack spin–orbit coupling, r²SCAN+rVV10 overbound by a mean 7% (0.9 eV). Removal energies haven't been checked against measurements, and aren't etch rates. They can jump by several eV between coverages, with how well the hole heals. Of about 1,600 whose remaining atoms another calculation also reached, a fifth were over 10% lower with the rest in its lowest known form. RPBE's removal energies can be far below the others'. In one test each on Si, TiN and HfO₂, relaxing the slabs in RPBE at its own volume raised them by 1, 5 and 19% (up to 0.65 eV), which closed under a fifth of that difference. A second search, twice as hard and from another seed, ended over 0.05 eV a cell above or below the first in 3 of 78 plain overlayers, and in 33 of 76 rebuilt layers. Those 33 differed by a median 3% of the mean reaction energy (0.04 eV), and four by over 10%. On the same structures and one k-point, VASP differed from our DFT code by a mean 0.7% in both 173 reaction energies (0.01 eV) and 100 removal energies (0.03 eV).", "lowest_structure_in_r²SCAN+rVV10": "The added atoms lie on the surface, and break none of its back bonds. Still whole: 0 of the 1 HF.", "reaction_energies_eV (negative is downhill)": [{"reaction": "HF(g) → HF(surface, split or whole)", "mean_from_the_starting_surface": {"r²SCAN+rVV10": -4.32, "RPBE": -3.62, "rev-vdW-DF2": -3.98, "HSE06": -4.13}, "methods_on_its_sign": "they agree"}], "the_modified_layer": {"about": "All in r²SCAN+rVV10, as means over each group. For the surface's own atoms, two numbers are the values before and after the modification. Bonds are judged by distance. A back bond joins two of the starting surface's atoms, other than H and terminal groups, and counts as broken once it's 25% longer or another atom has gone into it. ICOHP (more negative for a stronger covalent bond, and not a bond energy) and the bond order ICOBI come from our DFT code's own, still provisional projection, and compare only between bonds of the same elements. Bader's charges are left out where their basins are in doubt. Löwdin's depend on the projection, and show only trends.", "added_atoms": [{"atoms": "1 F, bonded to 1 Si", "height_over_those_Å": 1.21, "Bader_charge_e": -0.87, "Löwdin_charge_e": -0.47, "F–Si": {"length_Å": 1.583, "ICOHP_eV": -9.0, "ICOBI": 0.68}}, {"atoms": "1 H, bonded to 1 N", "height_over_those_Å": 0.81, "Bader_charge_e": 0.41, "Löwdin_charge_e": 0.35, "H–N": {"length_Å": 1.015, "ICOHP_eV": -8.6, "ICOBI": 0.85}}], "lowest_and_highest_added_atom_over_the_starting_top_Å": [0.79, 0.81], "mean_distance_to_the_nearest_like_added_atom_Å": {"F": 13.16, "H": 13.16}, "the_surface's_atoms": [{"atoms": "1 N, bonded to 1 H of the added atoms", "rise_Å": 0.0, "Bader_charge_e": [-2.25, -1.97], "change_of_Löwdin_charge_e": 0.02, "back_bonds_an_atom": {"before": 2.0, "kept": 2.0}, "kept_back_bonds": {"to": "Si", "length_Å": [1.652, 1.747], "ICOHP_eV": [-10.5, -8.39], "ICOBI": [1.222, 0.865]}}, {"atoms": "1 Si, bonded to 1 F of the added atoms", "rise_Å": 0.23, "Bader_charge_e": [3.05, 3.24], "change_of_Löwdin_charge_e": 0.18, "back_bonds_an_atom": {"before": 3.0, "kept": 3.0}, "kept_back_bonds": {"to": "N", "length_Å": [1.696, 1.759], "ICOHP_eV": [-9.23, -7.93], "ICOBI": [1.03, 0.787]}}], "broken_back_bonds_in_the_cell": 0}, "levels_eV": {"about": "The edges are the highest filled and lowest empty levels on the mesh, from the vacuum over the top face. The whole slab's are often states of its untreated back, so the upper half's take only levels with a third or more of their weight above about the starting slab's middle, and can jump by 1 eV or more as a level crosses that share. They are a thin slab's, which may be surface states, and aren't the bulk's ionisation energy or electron affinity.", "edges": {"r²SCAN+rVV10": {"before": {"whole_slab": [-6.38, -3.11], "upper_half": [-6.38, -3.11]}, "after": {"whole_slab": [-6.21, -2.96], "upper_half": [-6.21, -2.96]}}, "HSE06": {"before": {"whole_slab": [-6.97, -2.82], "upper_half": [-6.97, -2.82]}, "after": {"whole_slab": [-6.81, -2.68], "upper_half": [-6.81, -2.68]}}}, "rise_of_the_vacuum_level_over_the_held_atoms'_potential": {"r²SCAN+rVV10": -0.2, "RPBE": -0.19, "rev-vdW-DF2": -0.19, "HSE06": -0.19}}, "other_structures": {"others_that_r²SCAN+rVV10_relaxed_to_within_0.01_to_0.2_eV_a_cell": 0, "some_with_other_sites_or_bonds (which needn't be the next lowest)": [{"r²SCAN+rVV10_energy_above_this_one_eV_a_cell": 0.68, "added_atoms": "1 F bonded to 1 Si; 1 H bonded to 1 N. Broken bonds of the surface's own: 2."}]}, "structure": {"about": "Relaxed in r²SCAN+rVV10, in Cartesian Å, and without its 60 deepest atoms.", "cell": [[13.158, 0.0, 0.0], [-6.579, 11.395, 0.0], [0.0, 0.0, 27.0]], "added": ["H -3.88 7.51 10.30", "F 7.04 8.61 10.28"], "others": ["N 2.84 4.27 9.49", "N -3.70 8.10 9.49", "N 9.42 0.47 9.49", "Si -5.18 8.99 9.07", "N -0.66 1.71 9.04", "N 5.92 5.50 9.03", "N -0.65 9.31 9.02", "N -4.83 10.66 8.97", "N 1.76 6.88 8.97", "N 8.33 3.08 8.97", "Si 4.41 4.40 8.89", "Si 10.98 0.60 8.88", "Si -2.11 8.21 8.85", "Si 8.25 1.39 8.84", "Si 1.67 5.19 8.84", "N -1.05 6.85 8.73", "N 5.51 3.06 8.72", "N 5.51 10.67 8.70", "Si 0.42 0.40 8.61", "Si 6.99 4.20 8.60", "Si 0.44 8.00 8.60", "N 4.41 0.20 7.80", "N -2.16 4.00 7.79", "N 4.41 7.80 7.79", "Si 5.32 1.72 7.65", "Si -1.25 5.52 7.64", "Si 5.33 9.32 7.64", "N 6.99 1.12 7.63", "N 0.42 4.92 7.62", "N 6.98 8.72 7.61", "Si -3.90 11.24 7.58", "Si 9.27 3.67 7.57", "Si 2.70 7.47 7.57", "Si 5.38 6.33 7.57", "Si -1.20 2.53 7.57", "Si -1.21 10.15 7.55", "N 8.20 5.02 7.52", "N 1.62 1.20 7.51", "N 1.62 8.81 7.51", "N -2.42 8.91 7.33", "N 4.18 5.11 7.32", "N 10.76 1.31 7.31", "N -1.84 6.25 6.15", "N 4.73 2.45 6.15", "N 4.72 10.04 6.14", "Si 1.44 2.17 6.12", "Si 8.02 5.98 6.11", "Si 1.45 9.78 6.11", "N -0.25 10.08 6.10", "N -0.25 2.50 6.10", "N 6.33 6.28 6.10", "N 8.77 2.77 6.10", "N 2.19 6.57 6.10", "N -4.38 10.36 6.10", "Si 7.80 8.92 6.09", "N 2.23 3.70 6.09", "N 8.81 7.50 6.09", "N 2.23 11.31 6.08", "Si 7.81 1.32 6.07", "Si 3.92 4.00 6.07", "Si 10.49 0.20 6.07", "Si -2.67 7.81 6.07", "Si 1.23 5.11 6.07"]}, "beyond_DFT": {"method": "The RPA is exact exchange and the random-phase approximation's correlation on PBEsol's orbitals, in our DFT code, as single points without spin on the r²SCAN+rVV10 structures, and rSE adds renormalised single excitations. The slabs have one shifted k-point, or 2×2 where that needed a large correction, and 10 Å or more of vacuum, and the response a cutoff of 200 eV, with our DFT code's own corrections for the mesh and that cutoff. A 2×2 mesh moved three such energies by at most 2%, and six with large corrections by 1 to 22% (about 0.02 eV at most). 400 eV moved three on Si(100) by about 1%. These values haven't been checked against measurements.", "k_mesh": "1×1", "reaction": "HF(g) → HF(surface, split or whole)", "mean_from_the_starting_surface_eV": {"RPA": -4.12, "RPA+rSE": -4.14}}, "run_times": ["r²SCAN+rVV10 relaxation of the starting surface in our DFT code, with other functionals' single points, 2 runs (123 atoms): 472 to 1,099 s each on 16 vCPUs (AMD EPYC, Intel Xeon).", "r²SCAN+rVV10 relaxations of a gas in our DFT code, with other functionals' single points (2 atoms): 1,851 s on 8 vCPUs (AMD EPYC).", "relaxations with the treatment undone, on the learned potential PET-MAD-S (1.6): 55 s on 16 vCPUs (AMD EPYC 9755).", "HSE06 single points in our DFT code, from r²SCAN+rVV10's states, 2 runs (123 to 125 atoms): 32 to 34 s each on one H100.", "basin hopping on the learned potentials PET-MAD-XS and PET-MAD-S (1.6), 3 runs (125 atoms): 1,263 to 1,697 s each on 16 vCPUs (AMD EPYC).", "r²SCAN+rVV10 relaxations of a coverage's candidates in our DFT code, with other functionals' single points (125 atoms): 1,022 s on 16 vCPUs (AMD EPYC).", "relaxations with a learned potential, and not DFT (125 atoms): 1 s on one shared H100.", "a look for atoms to remove, on the learned potential PET-MAD-S (1.6): 1 s on 16 vCPUs (AMD EPYC).", "the RPA on PBEsol's orbitals, in our DFT code, 2 runs (123 to 125 atoms): 64 to 65 s each on one H100.", "the RPA on PBEsol's orbitals, in our DFT code (2 atoms): 10 s on one H200."]}